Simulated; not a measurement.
{"material": "amorphous SiO₂/largely crystalline HfO₂ with an oxide layer of Sr, at 10.9×10¹⁴ cations/cm²", "family": "thinner and thicker dipole layers between amorphous silica and largely crystalline hafnia", "design": {"dopant": "Sr", "codopant": null, "share": 50, "cations": 12}, "added_cations_1e14_per_cm2": {"Sr": 10.88}, "method": "Learned potentials made this structure. NEP89 quenched the two films, and PET-MAD relaxed them, and then, with every mass set to 25 u, melted the middle of the stack at 5000 K, held it at 3200 K for 4.5 ps, cooled it to 1400 K in 9 ps and then to 100 K, and relaxed it. r²SCAN at 500 eV (PAW, Γ point, dipole correction) then relaxed it for up to 12 steps, towards 0.12 eV/Å. Atoms tagged 0 stayed where the potentials put them, and those tagged 2 moved as one body. The undoped stacks' and crystalline oxides' values were calculated beforehand in the DFT code, with the same PAW files. A threshold shift is the vacuum step of a blank, which is the same stack with a layer of HfO₂, less this stack's. The blank's layer has as many cations as this one. What HSE06 adds to the blank is taken from a blank with eight. No cell was tested for whether bonds still join the silica to the hafnia.", "check_against_measurements": "At this dose the method failed its check. With La, Al and Y, mean shifts from the blank were 0.37 V off, where predicting no shift gives 0.29, though the three came out in the measured order. From the stack with no layer, which wasn't the check's zero, they were 0.20 V off. The measured values were interpolated or scaled from other doses, and the other elements and quantities are unchecked at this one. Measured with Sr alone, in other stacks: the most negative of five caps of unknown dose (Kirsch et al., Applied Physics Letters, 2008), whose shifts were 0.25 to 0.6 V in size (Sivasubramani et al., VLSI Symposium 2007).", "limits": "There is no silicon channel, gate metal or fixed charge, and the layer was put at the interface by hand. The potentials have no explicit long-range electrostatics. PET-MAD's energies favour large dipoles more than r²SCAN's do, so it probably exaggerates differences between layers. The slab's free faces can set its gap. The melt's height is fixed by an assumed volume for each oxide, which the added thickness mostly repeats.", "note": "This is one small glass. Its step scatters from glass to glass by 0.6 to 1.2 V, depending on the layer, so only the mean of many is a prediction. A state's shares are as the DFT code divides it among the atoms, and another division would give other shares.", "zero_of_the_shifts": "The blank only adds HfO₂ to HfO₂, which should shift nothing, yet its vacuum step lies 0.41 ± 0.05 V from that of the stack with no layer, for an unknown cause. So the zero of these shifts is unsure by about that much, and those from the blank were mostly more negative than the measured ones.", "threshold_shift_of_all_cells_V": {"mean": -1.608, "standard_error": 0.092, "cells": 128, "mean_from_the_stack_with_no_layer": -1.198}, "r2SCAN": {"vacuum_step_hafnia_less_silica_eV": 0.939, "slab_gap_eV": 3.176, "highest_filled_state_shares": {"O": 0.95, "Si": 0.0, "Hf": 0.05, "Sr": 0.0}, "lowest_empty_state_shares": {"O": 0.67, "Si": 0.26, "Hf": 0.0, "Sr": 0.07}, "threshold_shift_V": -2.007, "largest_force_left_eV_per_angstrom": 0.114, "dopants": {"Sr": {"effective_coordination_number": 5.2, "oxygen_bond_angstrom": 2.525, "share_of_its_oxygens_on_Si": 0.53, "share_of_its_oxygens_on_Hf": 0.51}}, "Si_O_Si_bridges": 41, "oxygens_on_one_Si": 14, "O_O_bonds": 0}, "HSE06_on_that_structure": {"vacuum_step_hafnia_less_silica_eV": 0.854, "slab_gap_eV": 4.216}, "structure_from_the_learned_potentials": {"cell_angstrom": [10.5, 10.5, 30.0], "elements": "O O Si O Si O Si O O O O Si O Si O O Si O O O O O O Si O O O O Si O O O Si Si Si O O Si O O Si O Si O O Si Si O O Si O Si Si O Si Si O O O O O O O O O O O Si O O Si Si O O Hf Hf O O O Hf Hf O O O O Hf Hf O Hf O Hf Hf O O O O O O O Hf Hf O O O O O O O O O Hf Hf O O O Hf Hf O O Hf O Hf O O O O Hf O Hf Hf O Hf Hf O O O O O Hf O Hf O O O Sr Sr Sr Sr Sr O O O Sr O Sr Sr O O O Sr O O O Sr O Sr O Sr", "tags": "000011001110110101010000001100001000010110110011101011110100011001001010111221221112122122212111212211112111122112121222212221112221122212121221111111111111111111111111", "positions_angstrom": [[2.664, 7.051, 7.283], [5.564, 3.476, 7.754], [6.219, 0.589, 6.784], [2.446, 10.055, 8.694], [7.055, 0.083, 11.263], [5.767, 0.65, 11.947], [6.163, 3.412, 6.254], [1.375, 8.033, 5.25], [2.598, 7.504, 12.277], [6.594, 6.317, 9.756], [7.921, 6.745, 12.145], [8.824, 4.387, 7.072], [5.103, 5.446, 11.777], [3.225, 0.934, 14.3], [7.292, 1.156, 7.896], [0.906, 3.182, 9.93], [5.41, 6.345, 5.76], [4.093, 7.057, 9.685], [6.736, 7.254, 5.451], [9.623, 0.034, 8.934], [0.376, 8.959, 7.501], [8.032, 5.595, 7.752], [9.531, 3.603, 8.312], [0.558, 3.048, 8.334], [3.46, 4.846, 8.332], [6.916, 9.828, 6.05], [8.872, 0.95, 13.637], [8.008, 1.335, 10.574], [0.179, 8.973, 5.903], [4.008, 6.889, 5.066], [3.392, 2.081, 8.354], [5.607, 4.732, 5.436], [0.287, 3.931, 11.286], [7.649, 8.38, 6.242], [3.836, 6.4, 8.21], [9.908, 4.815, 5.931], [5.872, 1.86, 5.787], [1.43, 6.483, 12.661], [5.21, 6.528, 7.359], [0.096, 9.829, 15.372], [9.302, 2.511, 13.624], [7.77, 8.082, 7.852], [5.302, 6.628, 10.753], [9.08, 7.074, 9.79], [9.162, 8.438, 5.604], [3.307, 0.58, 7.732], [7.823, 6.8, 8.801], [10.491, 7.133, 12.103], [9.454, 4.866, 11.044], [0.934, 4.253, 5.826], [1.453, 4.984, 11.774], [4.21, 3.451, 8.618], [8.088, 0.447, 9.138], [4.026, 2.362, 14.051], [0.624, 9.743, 8.92], [7.016, 8.043, 12.578], [0.987, 2.714, 5.204], [4.703, 3.332, 10.132], [1.383, 4.032, 7.355], [1.86, 5.415, 5.192], [4.829, 0.07, 7.48], [10.434, 2.793, 12.359], [7.042, 9.835, 9.77], [2.594, 0.757, 6.277], [7.766, 3.491, 6.272], [10.182, 2.783, 14.992], [0.278, 0.039, 5.396], [2.464, 6.873, 5.663], [5.637, 8.008, 11.61], [0.528, 1.597, 7.586], [9.267, 6.497, 11.291], [1.073, 1.298, 6.056], [4.308, 10.278, 14.724], [4.295, 8.271, 18.922], [0.673, 6.844, 19.65], [2.449, 8.651, 24.513], [0.979, 8.654, 23.12], [1.202, 10.307, 17.746], [8.95, 8.662, 22.912], [2.451, 1.649, 24.513], [8.691, 8.695, 20.763], [10.225, 10.292, 21.334], [2.842, 3.145, 20.09], [1.303, 10.402, 24.934], [0.181, 1.557, 19.577], [2.45, 5.147, 24.511], [10.367, 3.4, 23.398], [4.674, 6.877, 21.289], [7.704, 5.153, 24.497], [3.748, 6.9, 24.883], [5.113, 6.902, 23.407], [4.278, 1.647, 20.596], [3.747, 10.4, 24.888], [5.091, 1.51, 18.837], [10.096, 8.65, 19.135], [9.0, 0.912, 17.092], [8.95, 1.652, 22.915], [5.147, 3.443, 21.274], [0.982, 5.15, 23.114], [5.111, 10.401, 23.41], [4.028, 5.037, 20.627], [7.549, 7.335, 20.076], [2.884, 0.22, 20.124], [10.054, 7.003, 21.272], [3.696, 8.655, 22.927], [6.367, 2.314, 16.565], [2.28, 5.646, 19.763], [7.876, 2.611, 19.565], [4.795, 5.338, 18.816], [6.225, 8.653, 23.114], [5.114, 3.401, 23.407], [0.917, 3.487, 19.504], [6.526, 10.001, 17.281], [6.228, 1.65, 23.121], [10.171, 3.38, 21.228], [10.369, 6.902, 23.396], [3.878, 8.749, 20.75], [9.0, 6.905, 24.865], [6.557, 10.4, 24.932], [7.702, 8.653, 24.499], [8.953, 5.154, 22.912], [3.435, 6.514, 17.765], [1.303, 3.402, 24.934], [8.999, 10.404, 24.876], [3.699, 1.648, 22.927], [1.914, 8.366, 20.393], [1.038, 10.191, 19.75], [2.93, 5.048, 16.632], [7.705, 1.65, 24.503], [10.365, 10.404, 23.4], [3.748, 3.397, 24.883], [7.133, 1.268, 18.017], [9.037, 1.578, 20.753], [6.228, 5.153, 23.113], [6.558, 3.405, 24.928], [1.306, 6.899, 24.928], [5.062, 10.356, 21.32], [8.998, 3.403, 24.868], [0.077, 8.672, 17.008], [3.699, 5.148, 22.927], [0.357, 1.355, 16.418], [0.981, 1.653, 23.118], [6.559, 6.904, 24.927], [7.947, 10.452, 20.081], [3.504, 3.596, 12.122], [4.189, 7.765, 14.211], [7.0, 3.734, 11.045], [6.302, 1.707, 14.259], [8.029, 9.695, 15.368], [7.971, 3.359, 13.283], [7.847, 9.411, 12.16], [6.621, 8.066, 14.091], [8.209, 5.01, 20.581], [10.273, 5.131, 19.006], [4.072, 10.046, 17.225], [0.16, 9.974, 12.798], [0.842, 9.35, 10.432], [8.873, 7.855, 16.674], [2.403, 0.464, 12.957], [0.602, 4.983, 16.141], [1.011, 2.931, 17.552], [4.459, 7.543, 16.479], [1.386, 6.142, 14.195], [3.312, 9.525, 11.089], [1.381, 7.233, 17.582], [4.076, 3.086, 17.069], [2.326, 1.242, 15.65], [6.625, 7.673, 17.9]]}, "structure_after_r2SCAN": {"cell_angstrom": [10.5, 10.5, 30.0], "elements": "O O Si O Si O Si O O O O Si O Si O O Si O O O O O O Si O O O O Si O O O Si Si Si O O Si O O Si O Si O O Si Si O O Si O Si Si O Si Si O O O O O O O O O O O Si O O Si Si O O Hf Hf O O O Hf Hf O O O O Hf Hf O Hf O Hf Hf O O O O O O O Hf Hf O O O O O O O O O Hf Hf O O O Hf Hf O O Hf O Hf O O O O Hf O Hf Hf O Hf Hf O O O O O Hf O Hf O O O Sr Sr Sr Sr Sr O O O Sr O Sr Sr O O O Sr O O O Sr O Sr O Sr", "tags": "000011001110110101010000001100001000010110110011101011110100011001001010111221221112122122212111212211112111122112121222212221112221122212121221111111111111111111111111", "positions_angstrom": [[2.664, 7.051, 7.283], [5.564, 3.476, 7.754], [6.219, 0.589, 6.784], [2.446, 10.055, 8.694], [7.07, -0.009, 11.24], [5.746, 0.521, 11.884], [6.163, 3.412, 6.254], [1.375, 8.033, 5.25], [2.553, 7.383, 12.247], [6.558, 6.281, 9.722], [7.875, 6.611, 12.094], [8.824, 4.387, 7.072], [5.069, 5.403, 11.776], [3.189, 0.728, 14.201], [7.292, 1.156, 7.896], [0.917, 3.152, 9.918], [5.41, 6.345, 5.76], [4.072, 7.042, 9.683], [6.736, 7.254, 5.451], [9.645, 0.038, 8.933], [0.376, 8.959, 7.501], [8.032, 5.595, 7.752], [9.531, 3.603, 8.312], [0.558, 3.048, 8.334], [3.46, 4.846, 8.332], [6.916, 9.828, 6.05], [8.791, 0.79, 13.486], [7.999, 1.278, 10.572], [0.179, 8.973, 5.903], [4.008, 6.889, 5.066], [3.392, 2.081, 8.354], [5.607, 4.732, 5.436], [0.258, 3.851, 11.28], [7.649, 8.38, 6.242], [3.836, 6.4, 8.21], [9.908, 4.815, 5.931], [5.872, 1.86, 5.787], [1.371, 6.401, 12.677], [5.21, 6.528, 7.359], [0.048, 9.563, 15.229], [9.265, 2.335, 13.561], [7.77, 8.082, 7.852], [5.275, 6.57, 10.734], [9.06, 7.04, 9.782], [9.162, 8.438, 5.604], [3.307, 0.58, 7.732], [7.799, 6.792, 8.798], [10.451, 7.057, 12.08], [9.438, 4.795, 11.004], [0.934, 4.253, 5.826], [1.406, 4.888, 11.823], [4.21, 3.451, 8.618], [8.101, 0.427, 9.13], [4.003, 2.155, 14.0], [0.64, 9.723, 8.922], [6.996, 7.928, 12.532], [0.987, 2.714, 5.204], [4.69, 3.315, 10.134], [1.383, 4.032, 7.355], [1.86, 5.415, 5.192], [4.829, 0.07, 7.48], [10.374, 2.675, 12.288], [7.076, 9.782, 9.724], [2.594, 0.757, 6.277], [7.766, 3.491, 6.272], [10.176, 2.509, 14.907], [0.278, 0.039, 5.396], [2.464, 6.873, 5.663], [5.62, 7.947, 11.57], [0.528, 1.597, 7.586], [9.243, 6.417, 11.262], [1.073, 1.298, 6.056], [4.245, 10.025, 14.548], [4.232, 7.87, 18.749], [0.61, 6.454, 19.461], [2.368, 8.224, 24.333], [0.897, 8.227, 22.94], [1.164, 9.932, 17.571], [8.868, 8.235, 22.733], [2.37, 1.222, 24.333], [8.631, 8.29, 20.583], [10.162, 9.882, 21.146], [2.768, 2.73, 19.974], [1.222, 9.975, 24.754], [0.114, 1.163, 19.375], [2.369, 4.72, 24.331], [10.286, 2.973, 23.218], [4.592, 6.454, 21.103], [7.622, 4.726, 24.317], [3.667, 6.473, 24.703], [5.032, 6.474, 23.228], [4.204, 1.228, 20.464], [3.666, 9.973, 24.708], [5.019, 1.101, 18.694], [10.042, 8.261, 18.917], [8.93, 0.669, 16.949], [8.869, 1.224, 22.735], [5.081, 3.028, 21.094], [0.9, 4.723, 22.934], [5.03, 9.974, 23.23], [3.943, 4.61, 20.472], [7.493, 6.951, 19.859], [2.82, -0.186, 19.935], [9.976, 6.595, 21.067], [3.614, 8.228, 22.747], [6.293, 2.058, 16.496], [2.182, 5.207, 19.608], [7.794, 2.23, 19.448], [4.689, 4.9, 18.639], [6.144, 8.225, 22.934], [5.033, 2.973, 23.227], [0.858, 3.115, 19.379], [6.474, 9.689, 17.111], [6.146, 1.222, 22.941], [10.098, 2.97, 21.05], [10.287, 6.474, 23.216], [3.806, 8.325, 20.585], [8.919, 6.478, 24.686], [6.476, 9.972, 24.752], [7.621, 8.226, 24.319], [8.872, 4.726, 22.732], [3.401, 6.134, 17.596], [1.222, 2.974, 24.754], [8.917, 9.977, 24.696], [3.618, 1.221, 22.747], [1.842, 7.96, 20.212], [0.977, 9.794, 19.581], [2.892, 4.72, 16.396], [7.624, 1.223, 24.323], [10.284, 9.977, 23.22], [3.666, 2.97, 24.703], [7.038, 0.952, 17.911], [8.984, 1.166, 20.586], [6.146, 4.726, 22.933], [6.477, 2.978, 24.748], [1.224, 6.472, 24.749], [4.991, 9.928, 21.138], [8.917, 2.976, 24.688], [0.073, 8.294, 16.811], [3.618, 4.72, 22.747], [0.325, 1.033, 16.357], [0.9, 1.225, 22.938], [6.478, 6.476, 24.747], [7.906, 10.051, 19.874], [3.472, 3.5, 12.165], [4.198, 7.548, 14.116], [6.982, 3.686, 11.115], [6.276, 1.522, 14.228], [8.027, 9.473, 15.279], [7.948, 3.231, 13.285], [7.839, 9.275, 12.096], [6.601, 7.907, 14.037], [8.128, 4.618, 20.408], [10.206, 4.741, 18.798], [4.023, 9.707, 17.124], [0.136, 9.827, 12.755], [0.847, 9.258, 10.405], [8.858, 7.534, 16.459], [2.348, 0.373, 12.838], [0.536, 4.661, 16.072], [1.042, 2.601, 17.433], [4.441, 7.173, 16.326], [1.272, 6.103, 14.215], [3.328, 9.456, 11.122], [1.357, 6.85, 17.417], [3.967, 2.758, 17.001], [2.293, 0.96, 15.551], [6.599, 7.332, 17.682]]}, "run_times": ["melt and quench of 2 cells with the learned potential PET-MAD, 64 runs (168 atoms): 3,206 to 5,577 s each on 4 vCPUs (AMD EPYC, Intel Xeon).", "r²SCAN relaxation, 128 runs (168 atoms): 98 to 1,326 s each on 16 vCPUs (AMD EPYC, Intel Xeon).", "HSE06 single point, 4 runs (168 atoms): 426 to 1,154 s each on 16 vCPUs (AMD EPYC, Intel Xeon)."]}